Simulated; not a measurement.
{"formula": "V2W", "space_group": "P-3m1", "property": "orbital make-up of the electronic states", "method": {"name": "r²SCAN, with Löwdin's projections of the states", "program": "our DFT code", "known_error": "In our tests on 61 crystals, our DFT code and VASP agreed within 0.05 eV on a centre and 1 point on a share nine times in ten, but another choice of orbitals often changes a share by 10 to 60% of itself, and typically moves a centre by 0.1 eV, or by 0.3 for an early metal's d and 0.7 for a metal's p."}, "notes": ["Our DFT code projects the states on free atoms' orbitals, made orthogonal by Löwdin's method, and our own script averages over energy, so counts and shares are approximate.", "A shell's centre is the mean energy of the middle 80% of its filled states, over all its element's atoms, and its marks are the means around their 10% and 90% points. Its count includes its share of the bonds, so a formally empty shell has one too.", "Energies are from the Fermi level, and states are counted down to −17 eV. A shell may have gaps between its marks, so its centre is a mean and needn't be a level. Weight in a distant band can pull a mark far out, and the centre too.", "Densities of states are of both spins, and are converged to about 5%, except beside narrow peaks and in dips. Those at the Fermi level are averaged over about 0.1 eV, so beside a steep edge they take in its tail.", "The rest of the states lies in shells that aren't named, such as most elements' outer s, or in no orbital, as between the atoms. Most metals' empty p shells aren't projected on, so their neighbours' counts and shares take in part of that weight.", "These states are calculated without spin–orbit coupling, which would split W 5d."], "caution": "The crystal's structure or ground state is in some doubt; see the notes after the results.", "values": {"filled_shells": {"V 3d": {"electrons_per_atom": 3.9, "centre_eV": -1.48, "lower_mark_eV": -3.5, "upper_mark_eV": -0.3}, "W 5d": {"electrons_per_atom": 5.1, "centre_eV": -2.27, "lower_mark_eV": -3.9, "upper_mark_eV": -0.7}}, "states_at_the_fermi_level_per_eV_per_atom": 1.12, "mean_states_per_eV_per_atom_in_ranges_from_the_fermi_level": {"−1.5 to 0 eV": 1.47, "−0.3 to 0 eV": 1.31, "0 to 0.3 eV": 0.92, "0 to 1.5 eV": 0.62}, "shares_at_the_fermi_level_percent": {"V 3d": 75, "W 5d": 12, "the rest": 13}, "states_at_the_fermi_level_per_eV_per_atom_of_its_element": {"V 3d": 1.26, "W 5d": 0.41}}, "structure": {"cell": {"a": 4.269, "c": 2.689}, "sites": [["V", "2d", "1/3", "2/3", 0.3256], ["W", "1a", 0, 0, 0]], "relaxed_in": "r²SCAN", "starting_structure": "a calculated one from the Alexandria database"}, "ground_state": {"method": "r²SCAN", "program": "our DFT code", "energy_above_hull_meV_per_atom": 0, "magnetic_order": "ferromagnetic", "kind_of_order_is_decided_in_this_method": false}, "notes_on_the_results": {"notes": ["Within 1.5 eV of the Fermi level the density of states, per eV and atom and averaged over about 0.1 eV, is highest (1.68) at −0.65 eV. It stays above half of that from −2.12 to +0.18 eV, which reaches beyond those 1.5 eV. Within 1.5 eV of the Fermi level it is lowest (0.41) at +0.60 eV.", "The remaining notes are on the crystal's structure and ground state.", "Learned potentials relaxed some other structures of this formula and put them higher, and DFT didn't calculate them, so one may still be lower.", "The magnetic order is undecided, since the lowest states are too close to rank with confidence. DFT often gives a metal weak moments that the real one lacks, so this one's may not be real."]}, "run_times": {"this_property": ["Our DFT code, r²SCAN single point with density of states (3 atoms, 1,300 k-points, 7,776-point k-mesh for the density of states, spin-polarised): 49 s on 4 vCPUs (AMD EPYC)."]}}